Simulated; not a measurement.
{"formula": "Ba2MgH6", "space_group": "P-3m1", "property": "Seebeck coefficient against doping and temperature", "of": {"carriers": "holes"}, "method": {"name": "Boltzmann equation at a constant relaxation time, on r²SCAN's bands with spin–orbit coupling", "program": "The DFT code and BoltzTraP2 26.3.1", "known_error": "In our only tests with gaps over 1 eV in r²SCAN, on three oxides and TiCoSb, whose gaps reach 2.2 eV, it fell short of all 14 measured coefficients, typically by a third."}, "notes": ["BoltzTraP2 interpolated the bands from 268 k-points that symmetry leaves distinct, and misses further points near the edges by about 1 meV.", "Each mass is that of one parabolic band with as many holes and the same conductivity or Seebeck coefficient.", "The values without an axis are for grains of all orientations side by side.", "While one sign of carrier conducts, the coefficient depends on how the relaxation time changes with energy, and not on its length. The second set of values has scattering in proportion to the density of states, which in doped crystals missed measurements by more, nearly always falling short, and sometimes had the wrong sign.", "Doping only moves the Fermi level in the static crystal's bands, which is crude at 10²¹ per cm³. Phonon drag and polarons are left out, and whether the crystal can be so doped or so heated isn't calculated.", "The remaining notes are on the crystal's structure and ground state.", "The gap in r²SCAN is typically 20 to 30% too narrow, by our tests."], "caution": "Some of these results are doubtful; see the notes after them.", "structure": {"cell": {"a": 5.694, "c": 4.519}, "sites": [["Ba", "2d", "1/3", "2/3", 0.2672], ["Mg", "1a", 0, 0, 0], ["H", "6i", 0.171, 0.829, 0.7751]], "relaxed_in": "r²SCAN", "starting_structure": "a calculated one from the Materials Project"}, "values": {"net_doping_per_cm3": [1e+18, 1e+19, 1e+20, 1e+21], "seebeck_coefficient_microvolt_per_K": {"300 K": [667, 469, 273, 90], "600 K": [733, 535, 337, 143], "900 K": [770, 571, 373, 177]}, "seebeck_coefficient_with_scattering_by_density_of_states_microvolt_per_K": {"300 K": [631, 434, 245, 87], "600 K": [718, 520, 323, 134], "900 K": [756, 558, 360, 164]}, "seebeck_coefficient_by_axis_microvolt_per_K": {"a": {"300 K": [656, 458, 262, 86], "600 K": [724, 526, 328, 134], "900 K": [758, 560, 361, 164]}, "c": {"300 K": [674, 476, 279, 92], "600 K": [739, 540, 342, 148], "900 K": [776, 577, 379, 183]}}, "conductivity_over_relaxation_time_1e18_per_ohm_m_s": {"300 K": [0.026, 0.26, 2.6, 24], "600 K": [0.024, 0.24, 2.4, 23], "900 K": [0.022, 0.22, 2.2, 21]}, "conductivity_over_relaxation_time_by_axis_1e18_per_ohm_m_s": {"a": {"300 K": [0.015, 0.15, 1.5, 12], "600 K": [0.013, 0.13, 1.2, 11], "900 K": [0.011, 0.11, 1.1, 10]}, "c": {"300 K": [0.048, 0.48, 4.8, 46], "600 K": [0.046, 0.46, 4.6, 45], "900 K": [0.045, 0.45, 4.5, 44]}}, "fermi_level_below_the_valence_band_top_eV": {"300 K": [-0.14, -0.08, -0.02, 0.08], "600 K": [-0.33, -0.21, -0.09, 0.07], "900 K": [-0.53, -0.35, -0.17, 0.04]}, "conductivity_mass_in_electron_masses": {"300 K": [1.1, 1.1, 1.1, 1.2], "600 K": [1.2, 1.2, 1.2, 1.2], "900 K": [1.3, 1.3, 1.3, 1.3]}, "seebeck_mass_in_electron_masses": {"300 K": [3.8, 3.8, 3.8, 3.2], "600 K": [3.2, 3.2, 3.2, 2.9], "900 K": [2.8, 2.8, 2.8, 2.6]}, "highest_power_factor_over_relaxation_time_1e10_W_per_m_K2_s": {"300 K": 25, "600 K": 48, "900 K": 67}, "doping_at_that_power_factor_per_cm3": {"300 K": 4e+20, "600 K": 7e+20, "900 K": 1e+21}, "seebeck_coefficient_at_that_power_factor_microvolt_per_K": {"300 K": 166, "600 K": 171, "900 K": 177}, "gap_of_these_bands_eV": 3.43}, "ground_state": {"method": "r²SCAN", "program": "dft", "energy_above_hull_meV_per_atom": 0, "magnetic_order": "none"}, "notes_on_the_results": {"notes": ["The bands have a gap of 3.43 eV, against a gap of 3.42 eV without spin–orbit coupling.", "Within 0.3 eV of their top, the valence bands have maxima at a point near k = (0.29, 0, 0.04) (6 valleys) and at Γ (one valley, 0.11 eV lower). Here k is in the reciprocal axes of the conventional cell. Valleys with a barrier of under 15 meV between them count as one.", "The highest power factor is sought among the dopings of 10¹⁷ to 10²¹ per cm³ that give the coefficient the carriers' own sign, and leave the Fermi level within 0.5 eV of the gap. At 900 K it is still rising at one of those limits."]}, "run_times": {"this_property": ["r²SCAN+SOC single point with band energies, 3 runs (9 atoms, 80 k-points): from 10 s (bands at 96 k-points) to 12 s (bands at 51 k-points) on 16 vCPUs (Intel Xeon), summing to 33 s.", "BoltzTraP2, band interpolation and Boltzmann transport (9 atoms, 7 bands, 268 irreducible k-points): 7 s on 4 vCPUs (AMD EPYC).", "BoltzTraP2, band interpolation and search for valleys (9 atoms, 7 bands, 268 irreducible k-points): 3 s on 4 vCPUs (AMD EPYC).", "Together these used 9.5 vCPU-minutes."]}}